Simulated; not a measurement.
{"formula": "Sc2GeTe4", "space_group": "C2/m", "property": "Seebeck coefficient against doping and temperature", "of": {"carriers": "electrons"}, "method": {"name": "Boltzmann equation at a constant relaxation time, on r²SCAN's bands with spin–orbit coupling and without rVV10", "program": "The DFT code and BoltzTraP2 26.3.1", "known_error": "In our tests on 18 doped crystals with gaps under 1 eV in r²SCAN, it missed 76 measured coefficients by 24 μV/K in the median, and nine in ten by under 100."}, "notes": ["The undoped values hang on the gap, and the coefficient above all on the assumption that electrons and holes have the same relaxation time. At 300 K they hold only for a perfect crystal, since a real one's defects can outnumber so few carriers.", "Each mass is that of one parabolic band with as many electrons and the same conductivity or Seebeck coefficient. Those are of the electrons alone, and count the undoped crystal's own among them.", "The values without an axis are for grains of all orientations side by side. In so low a symmetry the axes are the conductivity's principal ones, which are found anew at each doping and temperature.", "While one sign of carrier conducts, the coefficient depends on how the relaxation time changes with energy, and not on its length. The second set of values has scattering in proportion to the density of states, which in doped crystals missed measurements by more, nearly always falling short, and sometimes had the wrong sign.", "The highest power factor is sought among the dopings of 10¹⁷ to 10²¹ per cm³ that give the coefficient the carriers' own sign, and leave the Fermi level within 0.5 eV of the gap.", "Doping only moves the Fermi level in the static crystal's bands, which is crude at 10²¹ per cm³. Phonon drag and polarons are left out, and whether the crystal can be so doped or so heated isn't calculated.", "The remaining notes are on the crystal's structure and ground state.", "With spin–orbit coupling a gap in r²SCAN+rVV10 is usually too narrow, so it needn't be nearer the real one than the gap without."], "caution": "Some of these results are doubtful; see the notes after them.", "structure": {"cell": {"a": 15.418, "b": 4.139, "c": 7.21, "beta": 116.27}, "sites": [["Sc", "4i", 0.2596, 0, 0.2782], ["Ge", "2a", 0, 0, 0], ["Te", "4i", 0.1211, 0, 0.4554], ["Te", "4i", 0.3653, 0, 0.0242]], "relaxed_in": "r²SCAN+rVV10", "starting_structure": "a calculated one from the Alexandria database"}, "values": {"net_doping_per_cm3": [1e+18, 1e+19, 1e+20, 1e+21], "seebeck_coefficient_microvolt_per_K": {"300 K": [-488, -297, -145, -35], "600 K": [-204, -378, -225, -71], "900 K": [-89, -175, -260, -102]}, "seebeck_coefficient_with_scattering_by_density_of_states_microvolt_per_K": {"300 K": [-398, -206, -62, -16], "600 K": [-108, -283, -147, -37], "900 K": [-28, -97, -186, -56]}, "seebeck_coefficient_by_axis_microvolt_per_K": {"best conducting": {"300 K": [-472, -280, -131, -32], "600 K": [-183, -383, -214, -67], "900 K": [29, -237, -259, -96]}, "second": {"300 K": [-502, -312, -157, -38], "600 K": [-232, -388, -234, -73], "900 K": [-53, -149, -264, -103]}, "third": {"300 K": [-504, -314, -154, -34], "600 K": [-202, -356, -230, -73], "900 K": [-273, -136, -255, -110]}}, "conductivity_over_relaxation_time_1e18_per_ohm_m_s": {"300 K": [0.079, 0.77, 6.8, 48], "600 K": [0.25, 0.68, 6.0, 46], "900 K": [1.4, 1.5, 5.5, 42]}, "conductivity_over_relaxation_time_by_axis_1e18_per_ohm_m_s": {"best conducting": {"300 K": [0.12, 1.2, 9.2, 59], "600 K": [0.28, 0.88, 7.7, 55], "900 K": [1.5, 1.6, 6.7, 50]}, "second": {"300 K": [0.066, 0.65, 6.3, 50], "600 K": [0.24, 0.64, 5.8, 47], "900 K": [1.4, 1.6, 5.4, 44]}, "third": {"300 K": [0.052, 0.52, 5.0, 36], "600 K": [0.23, 0.53, 4.6, 35], "900 K": [1.3, 1.5, 4.3, 33]}}, "undoped_seebeck_coefficient_microvolt_per_K": {"300 K": -205, "600 K": -115, "900 K": -78}, "undoped_seebeck_coefficient_with_scattering_by_density_of_states_microvolt_per_K": {"300 K": -140, "600 K": -32, "900 K": -19}, "undoped_seebeck_coefficient_by_axis_microvolt_per_K": {"best conducting": {"300 K": -91, "600 K": 31, "900 K": 41}, "second": {"300 K": -302, "600 K": -108, "900 K": -41}, "third": {"300 K": -292, "600 K": -312, "900 K": -269}}, "undoped_conductivity_over_relaxation_time_1e18_per_ohm_m_s": {"300 K": 0.0024, "600 K": 0.23, "900 K": 1.4}, "undoped_conductivity_over_relaxation_time_by_axis_1e18_per_ohm_m_s": {"best conducting": {"300 K": 0.0033, "600 K": 0.27, "900 K": 1.5}, "second": {"300 K": 0.0022, "600 K": 0.22, "900 K": 1.4}, "third": {"300 K": 0.0019, "600 K": 0.21, "900 K": 1.2}}, "undoped_carriers_of_each_sign_per_cm3": {"300 K": 1.9e+16, "600 K": 2.2e+18, "900 K": 1.5e+19}, "fermi_level_above_the_conduction_band_bottom_eV": {"300 K": [-0.08, -0.01, 0.07, 0.26], "600 K": [-0.17, -0.1, 0.03, 0.25], "900 K": [-0.19, -0.16, -0.03, 0.23]}, "conductivity_mass_in_electron_masses": {"300 K": [0.36, 0.36, 0.41, 0.58], "600 K": [0.44, 0.44, 0.47, 0.62], "900 K": [0.52, 0.52, 0.53, 0.67]}, "seebeck_mass_in_electron_masses": {"300 K": [0.96, 0.99, 1.2, 1.2], "600 K": [1.2, 1.2, 1.3, 1.2], "900 K": [1.3, 1.3, 1.3, 1.2]}, "highest_power_factor_over_relaxation_time_1e10_W_per_m_K2_s": {"300 K": 15, "600 K": 35, "900 K": 53}, "doping_at_that_power_factor_per_cm3": {"300 K": 2e+20, "600 K": 3e+20, "900 K": 4e+20}, "seebeck_coefficient_at_that_power_factor_microvolt_per_K": {"300 K": -117, "600 K": -152, "900 K": -162}, "gap_of_these_bands_eV": 0.35}, "ground_state": {"method": "r²SCAN+rVV10", "program": "dft", "energy_above_hull_meV_per_atom": 52, "magnetic_order": "none"}, "notes_on_the_results": {"notes": ["The undoped crystal's own electrons and holes change the coefficient by 10 μV/K or more up to 10¹⁹ per cm³ at 600 K and up to 10²⁰ at 900 K, and the second set's often at heavier doping and lower temperature too. Those values hang on the gap, and on giving electrons and holes the same relaxation time. r²SCAN usually makes a gap too narrow. HSE06 gives these bands a gap of 0.66 eV.", "The bands have a gap of 0.35 eV, against a gap of 0.47 eV without spin–orbit coupling.", "Within 0.3 eV of their bottom, the conduction bands have minima at the zone-boundary point k = (0.5, 0.5, −0.5) (2 valleys) and at a point near k = (0.56, 0, −0.27) (2 valleys, 0.07 eV higher). Here k is in the reciprocal axes of the conventional cell. Valleys with a barrier of under 15 meV between them count as one. Where two bands cross, the interpolation can make the crossing look like a valley.", "The sums count the calculated bands' states within 1.2 eV of the band edges, with BoltzTraP2's limit on the Fermi function's argument (fd._FD_XMAX) set to 60. For the second set, our script finds the mean squared velocity at each energy in bins of 0.005 meV, on up to eight randomly shifted k-meshes.", "BoltzTraP2 interpolated the bands from 531 k-points that symmetry leaves distinct, and misses further points near the edges by about 2 meV. As a check, the sums were repeated with those further points in the interpolation, with other random shifts. That changes the given tables of Seebeck coefficients and conductivities by 2% or less, with a coefficient's size taken as at least 86 μV/K and at most 500.", "The remaining notes are on the crystal's structure and ground state.", "In r²SCAN+rVV10, a gap as narrow as this crystal's is often half the real one, or less."]}, "run_times": {"this_property": ["r²SCAN single point, 2 runs (7 atoms): 8 s (48 k-points) and 14 s (200 k-points) on 4 vCPUs.", "r²SCAN single point with band energies, 3 runs (7 atoms, 135 k-points): from 15 s (bands at 205 k-points) to 39 s (bands at 52 k-points) on 4 vCPUs, summing to 74 s.", "r²SCAN+SOC single point with band energies, 3 runs (7 atoms, 96 k-points): from 18 s (bands at 58 k-points) to 70 s (bands at 268 k-points) on 16 vCPUs (AMD EPYC), summing to 2.3 min.", "BoltzTraP2, band interpolation and Boltzmann transport, 2 runs (7 atoms, 8 bands): 23 s (567 irreducible k-points) and 26 s (531 irreducible k-points) on 4 vCPUs (Intel Xeon).", "BoltzTraP2, band interpolation and search for valleys (7 atoms, 8 bands, 531 irreducible k-points): 3 s on 4 vCPUs (AMD EPYC).", "Together these used 46 vCPU-minutes."]}}